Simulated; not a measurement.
{"formula": "Lu4Hf3O12", "space_group": "P-1", "property": "electronic permittivity and Born charges", "method": {"name": "HSE06 perturbation theory, with the ions held, on the structure from r²SCAN", "program": "dft", "known_error": "In our tests of HSE06 on 19 crystals without moments, the electronic permittivity was typically 2% from the measured one, and at worst 35% too low."}, "notes": ["Those differ slightly, which adds to the error of any difference between the runs, and can by itself fail a check.", "The indices and the reflectance, at normal incidence, hold well below the gap and above the vibrations, and the polarisability is by Clausius and Mossotti's relation. A single permittivity is a mean over directions, and the single index and the reflectance follow from the mean electronic permittivity. The principal indices are listed lowest first, and the birefringence is their spread.", "Tensors have x along a and y in the plane of a and b, and a Born tensor is that of the atom at its site's listed position, with a row for each direction of the field. An element's sites are numbered in the structure's order.", "The structure's stability wasn't tested in HSE06.", "The values leave out spin–orbit coupling.", "The remaining notes are on the crystal's structure and ground state.", "The gap in r²SCAN is typically 20 to 30% too narrow, by our tests.", "With spin–orbit coupling a gap in r²SCAN is usually too narrow, so it needn't be nearer the real one than the gap without."], "caution": "Some of these results are doubtful; see the notes after them.", "values": {"electronic_permittivity": 3.91, "refractive_index": 1.98, "principal_refractive_indices": [1.958, 1.978, 1.998], "birefringence": 0.041, "reflectance_below_the_gap": 0.108, "electronic_polarisability_Å3_per_formula_unit": 28.2, "electronic_permittivity_tensor": [[3.91, 0.03, -0.05], [0.03, 3.96, -0.02], [-0.05, -0.02, 3.87]], "born_charges_e": [{"site": "Lu1", "mean": 3.69, "tensor": [[3.74, 0.01, -0.18], [-0.18, 3.87, 0.17], [-0.07, 0.17, 3.45]]}, {"site": "Lu2", "mean": 3.73, "tensor": [[3.67, -0.09, 0.29], [-0.11, 3.55, -0.07], [0.27, -0.09, 3.96]]}, {"site": "Hf1", "mean": 5.27, "tensor": [[5.37, -0.36, -0.5], [-0.38, 5.54, -0.63], [-0.84, -0.09, 4.9]]}, {"site": "Hf2", "mean": 4.87, "tensor": [[4.86, 0.56, -0.15], [0.75, 4.99, 0.19], [-0.07, -0.03, 4.76]]}, {"site": "O1", "mean": -2.55, "tensor": [[-2.22, -0.04, -0.1], [0.02, -3.15, -0.91], [-0.05, -1.02, -2.29]]}, {"site": "O2", "mean": -2.47, "tensor": [[-1.94, 0.31, -0.33], [0.34, -2.74, 0.35], [-0.26, 0.39, -2.73]]}, {"site": "O3", "mean": -2.46, "tensor": [[-2.43, 0.05, -0.04], [0.13, -2.7, 0.52], [0.1, 0.55, -2.26]]}, {"site": "O4", "mean": -2.49, "tensor": [[-3.06, -0.47, 0.08], [-0.45, -2.15, 0.08], [0.07, -0.01, -2.27]]}, {"site": "O5", "mean": -2.48, "tensor": [[-3.02, 0.09, 0.54], [0, -2.01, 0.09], [0.4, 0.03, -2.42]]}, {"site": "O6", "mean": -2.46, "tensor": [[-2.28, -0.23, 0.14], [-0.32, -2.44, -0.1], [0.05, 0.05, -2.66]]}]}, "structure": {"cell": {"a": 6.237, "b": 6.259, "c": 6.438, "alpha": 99.86, "beta": 98.75, "gamma": 99.48}, "sites": [["Lu", "2i", 0.3063, 0.1349, 0.6112], ["Lu", "2i", 0.3882, 0.6986, 0.8662], ["Hf", "1a", 0, 0, 0], ["Hf", "2i", 0.1509, 0.6039, 0.3291], ["O", "2i", 0.0284, 0.6771, 0.8864], ["O", "2i", 0.0822, 0.9185, 0.3075], ["O", "2i", 0.1721, 0.4267, 0.5736], ["O", "2i", 0.3157, 0.0699, 0.941], ["O", "2i", 0.4142, 0.5812, 0.1787], ["O", "2i", 0.4149, 0.8116, 0.5681]], "relaxed_in": "r²SCAN", "starting_structure": "a guess, made by putting other elements into another crystal's structure, and relaxing or resizing it with learned potentials"}, "ground_state": {"method": "r²SCAN", "program": "dft", "energy_above_hull_meV_per_atom": 0, "magnetic_order": "none"}, "notes_on_the_results": {"notes": ["The field's k-mesh was a little too coarse. So HSE06's response is corrected by two thirds of the change that r²SCAN shows from that mesh to a converged one, since HSE06's electronic permittivity changed by about that share in our tests. Uncorrected, the mean electronic permittivity is 3.90."]}, "run_times": {"this_property": ["HSE06 single point (19 atoms, 18 k-points): 23 s on 16 vCPUs (AMD EPYC).", "HSE06 DFPT permittivity and Born charges with their ground state (19 atoms, 18 k-points): 11 min on 16 vCPUs (AMD EPYC).", "r²SCAN DFPT permittivity and Born charges with their ground state (19 atoms, 18 k-points): 81 s on 16 vCPUs (AMD EPYC).", "r²SCAN DFPT permittivity and Born charges with their ground state (19 atoms, 48 k-points, further k-points of its own for the field's response): 25 s on 16 vCPUs (AMD EPYC).", "Together these used 3.5 vCPU-hours."]}}